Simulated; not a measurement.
{"formula": "GaAs", "space_group": "F-43m", "property": "point defect", "of": {"defect": "Fe on Ga's site"}, "method": {"name": "HSE06 supercell at one k-point, with the atoms relaxed from where r²SCAN left them after a search in PBEsol, and corrected for its size, with r²SCAN's changes of energy in a larger supercell of 128 atoms", "program": "VASP 6.6.1, with our DFT code for the band gap and the permittivities, our DFT code for the step to the valence-band top, and pydefect 0.10.1 for the correction", "known_error": "Twelve levels of V to Ni in five semiconductors, none an oxide or halide, lay 0.2 eV too near the valence band on average and up to 0.75; those tests had no larger supercell and no relaxation in the hybrid. This method failed a later check on 3d metals on a host atom's site, though it would have passed without the cases in Ge. It missed 10 of 29 measured levels, and we allowed at most a fifth. With each missed one put at a band edge, it was off by 22% of the gap on average, and a guess of mid-gap by 22%. That leaves out 16 more, which it hadn't settled or hadn't been run for. Of the 14 in hosts other than Ge it missed 1, and was off by 9%, against that guess's 22%. Any check of this hybrid's levels against measurement, here or in the notes, used r²SCAN's step from the supercell's highest filled level to the valence-band top. None was repeated with the hybrid's own step, which is used here. That step is calculated in our DFT code, and is taken to be the same in VASP."}, "notes": ["Where Fe has a partly filled d or f shell, its levels are less sure, since its starting structures and spins are r²SCAN's, and a hybrid too can misplace such a shell.", "Only the nearest neighbours are listed, so longer bonds may be left out."], "structure": {"cell": {"a": 5.666}, "sites": [["Ga", "4a", 0, 0, 0], ["As", "4c", 0.25, 0.25, 0.25]], "relaxed_in": "r²SCAN", "starting_structure": "a measured one from the Crystallography Open Database"}, "values": {"host_band_gap_eV": 1.35, "stable_charges": [0, -1], "transition_levels": [{"charges": "0/-1", "above_valence_band_eV": 0.37, "below_conduction_band_eV": 0.98}], "capture_of_a_carrier": {"charge_before": 0, "captures": "electron", "zero_phonon_line_eV": 0.98, "relaxation_energy_eV": 0.1, "mean_phonon_energy_meV": null, "huang_rhys_factor": null, "classical_barrier_to_nonradiative_capture_eV": null, "emission_peak_if_radiative_eV": 0.88, "emission_width_at_300_K_eV": 0.17}}, "measured": ["Measured on GaAs (F-43m): defect level above the valence band 0.59 eV (for Fe, 300 K, acceptor).", "Measured on GaAs (F-43m): defect level above the valence band 0.52 eV (for Fe, acceptor, 0/-, Ga site).", "Measured on GaAs (F-43m): defect level below the conduction band 0.85 eV (for Fe, 218 K, acceptor, substitutional, DLOS)."], "ground_state": {"method": "r²SCAN", "program": "our DFT code", "energy_above_hull_meV_per_atom": 0, "magnetic_order": "none"}, "notes_on_the_results": {"notes": ["Charges from +1 to −3 were calculated, in a supercell of 54 atoms whose images lie 12.0 Å apart. There, at one mean-value k-point, away from Γ, VASP relaxed 22 defect structures with PBEsol, and then, with r²SCAN, the best at each charge that the defect held. A relaxation stops, often at its first step in the second functional, once it is predicted to gain under 4 meV more in the first or 8 meV in the second, and that gain is counted. One that runs out of steps may have up to 50 meV left. The size correction (after Kumagai and Oba) uses a static permittivity of 13.6.", "VASP then relaxed the perfect cell and five of the defect's structures in HSE06, on the same lattice. The perfect cell's atoms hardly moved. The valence-band top is the perfect cell's highest level, moved by HSE06's own step from its k-point to the true top, and the gap of 1.4 eV is HSE06's by our DFT code. The step from the perfect cell's highest filled level to the valence-band top is 0.21 eV, by two HSE06 runs in our DFT code on r²SCAN's structures: the perfect supercell at its one k-point, and the crystal's own cell on a k-mesh. Having only one k-point shifts that level, usually downwards through the exact exchange, and counting the step from it cancels that error.", "With r²SCAN, VASP also relaxed the states that are stable or nearly so in a larger supercell, of 128 atoms whose images lie 16.0 Å apart, and corrected them likewise. That changed their energies by −0.05 eV at 0, −0.04 eV at −1 and −0.05 eV at −2. HSE06 wasn't run in that cell, and its energies at those charges are given the same changes.", "As the Fermi level rises through the gap, the defect's charge goes from 0 to −1. (0/−1) lies 0.37 eV above the valence-band top and 0.98 eV below the conduction-band bottom. No positive state was found to be stable in the gap.", "Counting from the valence-band top, the study from r²SCAN's energies, in the same gap, has (0/−1) at 0.65 eV.", "At a charge of −1, with four unpaired electrons and 95% of the atoms' spin on one Fe, it has 4 As at 2.44 Å, where Ga had 4 As at 2.45 Å. At a charge of 0, with five unpaired electrons and 86% of the atoms' spin on one Fe, it has 4 As at 2.44 Å, where Ga had 4 As at 2.45 Å.", "In HSE06 some of the charge is in a band at a charge of −3, so that state is left out.", "The defect's own relaxation in HSE06 gained 0.07 eV at +1, 0.01 eV at 0, 0.03 eV at −1 and 0.03 eV at −2.", "At a charge of 0 the defect can capture an electron from the conduction-band bottom, which frees 0.98 eV. The atoms then move, by 1.0 amu^½ Å in mass-weighted distance, and give 0.10 eV to phonons, so the emission peaks at 0.88 eV. Of that relaxation, 0.03 eV is the correction for the cell's size, mostly for the ions' polarisation beyond it. The motion and its forces are only those within the cell. They relax too little within the cell for the phonons' energy to be told from noise, but by a classical estimate the band is 0.17 eV wide at half its height at 300 K. As it came, that energy is 28 meV, for a Huang–Rhys factor of 3.5, which is only for information. The two states' parabolas cross 2.0 eV up, which is the classical barrier to capture without light. Any error in HSE06's gap passes into these energies. This isn't the light of a transition within Fe's own d or f shells, which wasn't calculated. With so little relaxation the barrier can't be told from noise either. In our one test, HSE06 put the emission of C in GaN 0.6 eV too low.", "At least one of VASP's SCFs in the hybrid diverged. Our script discards such an SCF and tries again, with gentler mixing or else by direct minimisation (ALGO = All), which the inputs here may not show. A retry can fail too, or end in an electronic state that isn't the lowest.", "The remaining notes are on the crystal's structure and ground state.", "At its size, the gap in r²SCAN is typically 20 to 40% too narrow, by our tests, and can be under half the real one."]}, "run_times": {"this_property": ["Our DFT code, r²SCAN single point (2 atoms, 6×6×6 k-mesh): 3 s on 4 vCPUs (AMD EPYC).", "Our DFT code, HSE06 single point with band energies (2 atoms, 7×7×7 k-mesh, bands at 1 k-point): 8 s on 16 vCPUs (AMD EPYC).", "Our DFT code, r²SCAN single point with band energies (2 atoms, 7×7×7 k-mesh, bands at 4 k-points): 4 s on 4 vCPUs (AMD EPYC).", "Our DFT code, r²SCAN DFPT Γ-point phonons, permittivity and Born charges with their ground state (2 atoms, 8×8×8 k-mesh, 8×8×8 k-mesh for the density and further k-points of its own for the field's response): 16 s on 4 vCPUs (Intel Xeon).", "pydefect, finite-size charge corrections, 33 runs: 2 to 3 s each on 4 vCPUs, summing to 85 s.", "Our DFT code, HSE06 single point of the perfect supercell for the step to the valence-band top (54 atoms, 1 k-point): 38 s on 16 vCPUs (Intel Xeon).", "Our DFT code, HSE06 single point with band edges for the step to the valence-band top (2 atoms, 576 k-points): 17 s on 16 vCPUs (Intel Xeon).", "Its runs, timed or not, include those on the perfect crystal, and the semilocal search for the defect's structures."]}}